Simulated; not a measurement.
{"formula": "N3SO2F", "space_group": "Cc", "property": "effective masses", "method": {"name": "r²SCAN+rVV10 without spin–orbit coupling or phonons, as the bare bands' conductivity masses, averaged over each edge's carriers at 300 K", "program": "The DFT code and BoltzTraP2 26.3.1"}, "notes": ["A carrier's mass is the harmonic mean over directions.", "The distance to the next band is the least at one k-point, among the states within 0.1 eV of the edge.", "Values are capped at 50 mₑ. A heavier mass is only rough, and the interpolation's noise can make it far too light.", "Coordinates of k are in the reciprocal axes of the conventional cell.", "The remaining notes are on the crystal's structure and ground state.", "In a crystal of molecules, the gap in r²SCAN+rVV10 was typically 35 to 45% narrower than by G₀W₀ in our tests."], "structure": {"cell": {"a": 6.868, "b": 13.221, "c": 4.907, "beta": 121.28}, "sites": [["N", "4a", 0, 0.0904, 0], ["N", "4a", 0.1607, 0.1296, 0.0546], ["N", "4a", 0.3321, 0.1823, 0.131], ["S", "4a", 0.4863, 0.145, 0.9789], ["O", "4a", 0.089, 0.2667, 0.4465], ["O", "4a", 0.3727, 0.0724, 0.7324], ["F", "4a", 0.1799, 0.4124, 0.7738]], "relaxed_in": "r²SCAN+rVV10", "starting_structure": "a measured one from the Crystallography Open Database"}, "values": {"electron_mass_mₑ": 10, "electron_masses_by_direction_mₑ": {"at 5° from a": 5.7, "along b": 12, "at 5° from the normal to the ab plane": 25}, "electron_density_of_states_mass_mₑ": 16, "effective_density_of_conduction_states_at_300_K_per_cm3": 1.5e+21, "conduction_bottom_at": "near k = (0.36, 1, −0.15)", "distance_to_the_next_conduction_band_eV": 0.0, "hole_mass_mₑ": 10, "hole_masses_by_direction_mₑ": {"at 8° from a": 4.1, "at 8° from the normal to the ab plane": 31, "along b": "over 50"}, "hole_density_of_states_mass_mₑ": 11, "effective_density_of_valence_states_at_300_K_per_cm3": 9.1e+20, "valence_top_at": "Γ", "distance_to_the_next_valence_band_eV": 0.0}, "ground_state": {"method": "r²SCAN+rVV10", "program": "dft", "energy_above_hull_meV_per_atom": 343, "magnetic_order": "none"}, "notes_on_the_results": {"notes": ["Holes, whose edge lies at Γ: 4.06 mₑ at 8° from a, 30.8 at 8° from the normal to the ab plane and 64 along b, with a harmonic mean of 10.2. Their density-of-states mass, with all bands and valleys, is 11.0 mₑ. At the edge's own wavevector, the next band lies 0.26 eV lower. Among the states within 0.1 eV of the edge, that vertical distance falls to zero.", "The remaining notes are on the crystal's structure and ground state.", "Its volume ends 6% smaller than in the measured structure from which it began. The calculation leaves out thermal and zero-point expansion."], "on_the_method": {"known_error": "We have no test on crystals of molecules or on bands as narrow as its electrons' and holes', whose masses depend strongly on the functional, and whose real carriers often hop as small polarons."}}, "run_times": {"this_property": ["r²SCAN+rVV10 single point with band energies, 4 runs (14 atoms, 48 k-points): from 7 s (bands at 92 k-points) to 38 s (bands at 320 k-points) on 16 vCPUs, summing to 83 s.", "r²SCAN+rVV10 single point with band energies, 2 runs (14 atoms, 48 k-points): 16 s (bands at 1 k-point) and 17 s (bands at 14 k-points) on 4 vCPUs (Intel Xeon).", "BoltzTraP2, band interpolation and Boltzmann transport (14 atoms, 4 bands, 367 irreducible k-points): 5 s on 4 vCPUs (AMD EPYC).", "Together these used 25 vCPU-minutes."]}}